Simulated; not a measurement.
{"formula": "Ca3MgNi8", "space_group": "R3m", "property": "relaxed structure and formation energy", "method": {"name": "r²SCAN", "program": "dft", "known_error": "On magnetic metals in our tests, it missed measured formation enthalpies by 0.08 eV per atom and volumes by 2% on average. Its competing phases and elements may have used any of our builds. Put on one zero, their energies agreed within 0.13 meV per atom in nine of ten, but about one magnetic run in fifty ended in another state."}, "notes": ["A learned potential took the relaxation's first steps, and DFT finished it. No distortion of lower symmetry was looked for, except any that an order of spins or orbitals brings, so the crystal may be unstable against one.", "The hull is built from a list of measured and predicted phases of these elements, in the same method. Most of those were relaxed by a learned potential and then loosely by DFT, which in a few left the potential's cell as it was.", "In our tests the cohesive energies of 22 transition metals missed by 0.4 eV per atom on average, and a compound carries its elements' errors in proportion.", "The states at the Fermi level are averaged over about 0.1 eV.", "A label such as Ca1 counts that element's sites, in the structure's order.", "The formation energy is relative to fcc Ca, hcp Mg and ferromagnetic fcc Ni.", "Our list of phases has no other structure of this formula, so none was compared."], "caution": "Some of these results are doubtful; see the notes after them.", "structure": {"cell": {"a": 4.967, "c": 24.404}, "sites": [["Ca", "3a", 0, 0, 0], ["Ca", "3a", 0, 0, 0.1265], ["Ca", "3a", 0, 0, 0.5037], ["Mg", "3a", 0, 0, 0.6269], ["Ni", "3a", 0, 0, 0.3135], ["Ni", "3a", 0, 0, 0.8142], ["Ni", "9b", 0.1656, 0.8344, 0.8996], ["Ni", "9b", 0.169, 0.831, 0.3952]], "relaxed_in": "r²SCAN", "before_relaxation": {"source": "a calculated one from the Alexandria database", "space_group": "R3m", "cell": {"a": 5.024, "c": 24.578}, "sites": [["Ca", "3a", 0, 0, 0], ["Ca", "3a", 0, 0, 0.1264], ["Ca", "3a", 0, 0, 0.504], ["Mg", "3a", 0, 0, 0.6271], ["Ni", "3a", 0, 0, 0.3138], ["Ni", "3a", 0, 0, 0.8144], ["Ni", "9b", 0.1659, 0.8341, 0.8995], ["Ni", "9b", 0.1687, 0.8313, 0.3955]]}}, "values": {"formation_energy_eV_per_atom": -0.129, "energy_above_hull_meV_per_atom": 4, "cohesive_energy_eV_per_atom": 3.89, "band_gap_eV": 0.0, "states_at_fermi_level_per_eV_per_atom": 0.74, "unenhanced_sommerfeld_coefficient_mJ_per_K2_per_mol_of_atoms": 1.75, "density_g_per_cm3": 5.87, "volume_Å3_per_atom": 14.49, "magnetic_order": "ferromagnetic", "kind_of_order_is_decided_in_this_method": false, "net_moment_μB_per_formula_unit": 1.83, "dimensions_of_bonding": 3, "is_polar": true, "nearest_neighbours_Å": {"Ni–Ni": 2.44, "Ca–Ni": 2.83, "Mg–Ni": 2.86}, "neighbours": {"Ca1": "12 Ni (3 at 2.83 and 9 at 2.91 Å), 3 Mg at 3.03 Å and 1 Ca at 3.09 Å", "Ca2": "12 Ni (3 at 2.91, 6 at 2.94 and 3 at 2.97 Å) and 4 Ca (3 at 3.06 and 1 at 3.09 Å)", "Ca3": "12 Ni (9 at 2.92 and 3 at 3.02 Å), 1 Mg at 3.00 Å and 3 Ca at 3.06 Å", "Mg": "12 Ni (3 at 2.86, 6 at 2.89 and 3 at 2.91 Å) and 4 Ca (1 at 3.00 and 3 at 3.03 Å)", "Ni1": "6 Ni (3 at 2.44 and 3 at 2.47 Å), 3 Ca at 2.91 Å and 3 Mg at 2.91 Å [icosahedron]", "Ni2": "6 Ni at 2.52 Å and 6 Ca (3 at 2.91 and 3 at 2.92 Å) [icosahedron]", "Ni3": "6 Ni at 2.44 to 2.52 Å, 4 Ca (1 at 2.83, 2 at 2.92 and 1 at 2.97 Å) and 2 Mg at 2.89 Å [icosahedron]", "Ni4": "6 Ni (2 at 2.45, 1 at 2.47 and 3 at 2.52 Å), 1 Mg at 2.86 Å and 5 Ca (2 at 2.91, 2 at 2.94 and 1 at 3.02 Å) [icosahedron]"}, "lowest_mixture_of_other_formulas": [{"formula": "CaNi2", "space_group": "Fd-3m", "share_of_atoms": 0.75, "formation_energy_eV_per_atom": -0.121, "structure_is_from": "the Materials Project"}, {"formula": "MgNi2", "space_group": "P6_3/mmc", "share_of_atoms": 0.25, "formation_energy_eV_per_atom": -0.167, "structure_is_from": "the Materials Project"}], "energy_above_that_mixture_meV_per_atom": 4}, "notes_on_the_results": {"notes": ["The relaxed crystal is itself among the listed phases, one from Alexandria.", "The magnetic order is undecided, since the lowest states are too close to rank with confidence. DFT often gives a metal weak moments that the real one lacks, so this one's may not be real."]}, "run_times": {"relaxation_and_ground_state": ["The learned potential PET-OMat, first guess at the structure, which DFT may not use (12 atoms): 12 s on 4 vCPUs (AMD EPYC).", "r²SCAN single point, 11 runs (12 atoms): from 10 s (64 k-points, spin-polarised) to 53 s (256 k-points, spin-polarised, light settings) on 4 vCPUs (AMD EPYC), summing to 6.2 min.", "r²SCAN single point (12 atoms, 500 k-points, spin-polarised): 22 s on 16 vCPUs (AMD EPYC).", "r²SCAN relaxation (12 atoms, 256 k-points, spin-polarised, 5 steps): 25 s on 16 vCPUs (AMD EPYC).", "r²SCAN single point with band energies (12 atoms, 500 k-points, bands at 150 k-points, spin-polarised): 47 s on 16 vCPUs (AMD EPYC).", "Together these used 51 vCPU-minutes."]}}